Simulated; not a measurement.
{"formula": "NiAu", "space_group": "P4/nmm", "property": "Mössbauer parameters", "of": {"nucleus": "197Au"}, "method": {"name": "r²SCAN", "program": "our DFT code", "known_error": "Those of linear gold(I) were 11 to 38% too small, and those of square-planar gold(III) up to 1.9 mm/s off, most of all where the measured one is near zero. These runs use our DFT code's usual PAW data, as the ground state did."}, "notes": ["The hyperfine field rests on the calculated magnetic order, leaves out its orbital and dipolar parts, which can be as large, and isn't given as a value. It has hardly been tested at this nucleus, and may be several times off.", "Spin–orbit coupling is left out, which can move the gradients at and beside Au. In our tests it moved some heavy elements' by next to nothing, and Bi's in Bi₂Se₃ by over half.", "The gradients are those of the magnetic state, whose order, uneven filling of the orbitals or slight distortion can give a site a gradient or an asymmetry that the structure's symmetry forbids.", "The remaining notes are on the crystal's structure and ground state.", "r²SCAN can give a metal moments that are too large, or that the real one lacks, and can choose the wrong order."], "caution": "The crystal's structure or ground state is in some doubt; see the notes after the results.", "structure": {"origin_choice": 2, "cell": {"a": 2.808, "c": 7.148}, "sites": [["Ni", "2c", 0.25, 0.25, 0.0933], ["Au", "2c", 0.25, 0.25, 0.6558]], "relaxed_in": "r²SCAN", "starting_structure": "a calculated one from the Alexandria database"}, "values": {"sites": {"Au": {"isomer_shift_mm_per_s": null, "quadrupole_splitting_mm_per_s": 0.25, "Vzz_1e21_V_per_m2": 2.33, "asymmetry": 0, "Vzz_axis": "along c", "contact_hyperfine_field_T": null}}}, "ground_state": {"method": "r²SCAN", "program": "our DFT code", "energy_above_hull_meV_per_atom": 87, "magnetic_order": "antiferromagnetic", "kind_of_order_is_decided_in_this_method": false}, "repeats": [{"of": "a Mössbauer calculation", "report": ["Where the record gives no value, any figure that this repeat has for it isn't a value either.", "Mössbauer parameters of ¹⁹⁷Au, by VASP in r²SCAN, for the crystal at rest. Every atom is held where it was in our DFT code's calculation of the quadrupole splitting.", "Au: quadrupole splitting +0.27 mm/s, from Vzz = +2.56 along c and η = 0.", "The isomer shift isn't repeated, since VASP gives no density at a nucleus.", "Vzz is in 10²¹ V/m², and the splitting is for Q = +547 mb.", "Spin–orbit coupling is left out, which can move the gradients at and beside Au.", "The number of sites follows from the structure, which the repeat holds, so it isn't checked.", "In our repeats of about 150 crystals, VASP's gradients of over 10²¹ V/m² at Os to Hg differed in size from those of our DFT code by a median 19%, and were the larger four times in five."]}], "notes_on_the_results": {"notes": ["The parameters are for atoms at rest. Velocities are for the γ ray of 77.3 keV. The splitting has the sign of eQVzz, for the ground level's tabulated quadrupole moment Q of +547 mb (Stone, IAEA, INDC(NDS)-0833, 2021).", "At Au the isomer shift comes out as +0.80 mm/s.", "At Au the calculation gives a contact hyperfine field of size 41.7 T.", "By Löwdin's projections in our DFT code, Au's d orbitals hold 9.74 electrons, and dxy + dx²−y² − (dxz + dyz)/2 − dz² is 0.00, with z along the axis of Vzz. These counts move charge from anions to cations, so they compare only between sites with like neighbours, and to about 0.03 electron. A positive imbalance makes Vzz more positive, but uneven p orbitals, which aren't counted, often outweigh it.", "The isomer shift is against a source in Pt, from the density at the nucleus by a straight line that is fitted to the measured shifts of 12 sites. It misses those by nearly a fifth of their range, so the shift isn't given as a value.", "The remaining notes are on the crystal's structure and ground state.", "The magnetic order is undecided, since the lowest states are too close to rank with confidence."]}, "run_times": {"this_property": ["Our DFT code, r²SCAN single point with electric field gradients (8 atoms, 3,528 k-points, spin-polarised): 64 s on 16 vCPUs (Intel Xeon).", "Our DFT code, r²SCAN single point with electric field gradients on a coarser k-mesh as a check (8 atoms, 1,536 k-points, spin-polarised): 55 s on 4 vCPUs (Intel Xeon).", "Our DFT code, r²SCAN single point (8 atoms, 1,944 k-points, spin-polarised): 44 s on 16 vCPUs (AMD EPYC).", "Together these used 32 vCPU-minutes."]}}